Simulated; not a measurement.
{"formula": "Pb2TeBr2", "space_group": "P-3m1", "property": "one free layer's structure and bands, and the energy to peel it off the crystal", "method": {"name": "r²SCAN+rVV10, with HSE06 for the gap that is marked so", "program": "dft", "known_error": "In our tests its exfoliation energies lay within the wide scatter of measurements for three crystals and 35% under the one measurement for a fourth, the gaps of 11 monolayers were on average a fifth narrower than tunnelling spectra give on a substrate (which itself narrows them), and the ionisation energies of three dichalcogenides were within 0.15 eV of the usual values on a substrate, so that with the narrow gaps their affinities came out 0.4 to 0.6 eV too large, while wide-gap BN's ionisation energy was 1.5 eV too small. Those tests were all without HSE06."}, "notes": ["The layer's other figures leave out spin–orbit coupling.", "The shortest contact between the crystal's layers is Br–Br.", "The layer was relaxed with about 14 Å of vacuum between its images, keeping its symmetry, and wasn't tested for distortions or unstable vibrations. Its cell is converged to about 0.3% by its stress, with any steps made between relaxations in fixed cells.", "The space group and the ground state are the bulk crystal's, as are the sizes of the errors in the later notes, though their warnings about the method hold for the layer too.", "The remaining notes are on the crystal's structure and ground state.", "Without spin–orbit coupling, the gap in r²SCAN+rVV10 of a compound of Pb, Bi or Po can be far wider than the real one, as it is in PbTe and Bi₂Te₃.", "With spin–orbit coupling a gap in r²SCAN+rVV10 is usually too narrow, so it needn't be nearer the real one than the gap without."], "caution": "Some of these results are doubtful; see the notes after them.", "values": {"exfoliation_energy_meV_per_Å2": 12.7, "exfoliation_energy_meV_per_atom": 45, "layer_band_gap_eV": 2.18, "layer_gap_is_direct": true, "layer_valence_top_at": "Γ", "layer_conduction_bottom_at": "Γ", "layer_band_gap_hse06_eV": 2.41, "layer_band_gap_with_spin_orbit_eV": 1.33, "layer_ionisation_energy_eV": 6.54, "layer_electron_affinity_eV": 4.36, "layer_magnetic_order": "none", "layer_thickness_between_outermost_nuclei_Å": 7.12, "layer_strain_when_freed_percent": -0.9, "layer_spacing_in_the_crystal_Å": 9.79, "shortest_contact_between_layers_Å": 3.83}, "structure": {"free_layer": {"layer_group_in_its_standard_setting": "p-3m1", "cell": {"a": 4.487, "b": 4.487, "gamma": 120.0}, "columns": ["element", "x", "y", "height_Å"], "atoms": [["Pb", 0.3333, 0.6667, -1.944], ["Pb", 0.6667, 0.3333, 1.944], ["Te", 0.0, 0.0, 0.0], ["Br", 0.6667, 0.3333, -3.559], ["Br", 0.3333, 0.6667, 3.559]], "relaxed_in": "r²SCAN+rVV10"}, "bulk_crystal": {"cell": {"a": 4.526, "c": 9.794}, "sites": [["Pb", "2d", "1/3", "2/3", 0.1968], ["Te", "1a", 0, 0, 0], ["Br", "2d", "1/3", "2/3", 0.643]], "relaxed_in": "r²SCAN+rVV10", "starting_structure": "a calculated one, made by putting other elements into a structure from the Materials Project or the Crystallography Open Database and relaxing it with the learned potential PET-OMat"}}, "ground_state": {"method": "r²SCAN+rVV10", "program": "dft", "energy_above_hull_meV_per_atom": 38, "magnetic_order": "none"}, "notes_on_the_results": {"notes": ["Where the edges lie is less sure than the gap, since other valleys may come close.", "In HSE06, by the DFT code, at the same positions and without spin–orbit coupling, the layer's gap is 2.41 eV, direct or nearly so. The crystal's gap in HSE06 is 2.24 eV.", "In the DFT code's r²SCAN+rVV10, the layer's gap is 1.33 eV with spin–orbit coupling and 2.18 eV without."]}, "run_times": {"this_property": ["r²SCAN+rVV10 single point, 8 runs (5 atoms): from 6 s (75 k-points) to 12 s (25 k-points, cell with vacuum) on 4 vCPUs (Intel Xeon), summing to 65 s.", "r²SCAN+rVV10 relaxation in a fixed cell, 3 runs (5 atoms, 25 k-points, cell with vacuum): from 10 s (4 steps) to 12 s (5 steps) on 4 vCPUs (Intel Xeon), summing to 33 s.", "r²SCAN+rVV10 single point with band energies, 4 runs (5 atoms, 25 k-points, cell with vacuum): from 8 s (bands at 30 k-points) to 13 s (bands at 9 k-points) on 4 vCPUs (Intel Xeon), summing to 47 s.", "HSE06 single point with band energies, 2 runs (5 atoms): 14 s (75 k-points, bands at 3 k-points) and 21 s (36 k-points, bands at 2 k-points, cell with vacuum) on 16 vCPUs (Intel Xeon).", "r²SCAN+rVV10+SOC single point with band energies (5 atoms, 25 k-points, bands at 8 k-points, cell with vacuum): 23 s on 4 vCPUs (Intel Xeon).", "r²SCAN+rVV10+SOC single point with band energies (5 atoms, 25 k-points, with a search for the band edges over many further k-points, cell with vacuum): 10 s on 16 vCPUs (Intel Xeon).", "Together these used 23 vCPU-minutes."]}}